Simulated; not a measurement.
{"formula": "Rb3AcPu2O9", "space_group": "C2", "property": "altermagnetism and spin splitting", "method": {"name": "r²SCAN+U (U = 1 eV on Pu)", "program": "dft", "known_error": "Its classing of a given order agreed with a second analysis for all 137 antiferromagnets in our tests, and r²SCAN overstated the largest splitting by 40% in the one metal that we set against photoemission (Yang et al., arXiv:2405.12575)."}, "notes": ["The remaining notes are on the crystal's structure and ground state.", "The moments on plutonium are the spins alone, without the orbital moment, which opposes the spin and is usually as large or larger. The real moments on plutonium, and their order, may be quite different, or they may vanish.", "An order of f orbitals can distort a crystal far more here than it really does.", "With spin–orbit coupling a gap in r²SCAN+U is usually too narrow, so it needn't be nearer the real one than the gap without.", "r²SCAN+U can choose the wrong magnetic order, or give one to a crystal that really has none."], "structure": {"cell": {"a": 10.849, "b": 6.288, "c": 7.68, "beta": 90.36}, "sites": [["Rb", "2a", 0, 0, 0], ["Rb", "4c", 0.1663, 0.4949, 0.6665], ["Ac", "2b", 0, 0.0007, 0.5], ["Pu", "4c", 0.1653, 0.4932, 0.1569], ["O", "2a", 0, 0.5072, 0], ["O", "4c", 0.0885, 0.2547, 0.3099], ["O", "4c", 0.0934, 0.7063, 0.3065], ["O", "4c", 0.1807, 0.9876, 0.6937], ["O", "4c", 0.2411, 0.2802, 0.0034]], "relaxed_in": "r²SCAN+U (U = 1 eV on Pu)", "starting_structure": "a calculated one from the Alexandria database"}, "values": {"is_altermagnet": true, "largest_spin_moment_within_a_sphere_μB": 2.04, "wave_type": "d", "mean_splitting_in_the_top_1_eV_of_filled_states_eV": 0.032, "mean_splitting_in_the_bottom_1_eV_of_empty_states_eV": 0.025, "largest_splitting_in_those_filled_states_eV": 0.129, "is_clearly_below_other_sorts_of_order": true, "best_other_order_less_best_altermagnet_meV_per_magnetic_atom": 1.7}, "ground_state": {"method": "r²SCAN+U", "program": "dft", "energy_above_hull_meV_per_atom": 56, "magnetic_order": "antiferromagnetic"}, "notes_on_the_results": {"notes": ["In the calculated order, spins are opposed in all of the Pu–Pu pairs at 4.31 Å and in all at 4.37 Å. The real crystal's pattern can be another.", "It is an altermagnet, of d-wave type. No translation or inversion takes one spin's atoms to the other's, but a twofold rotation does. So the two spins' bands are split, with a sign that changes across two surfaces through Γ. Of the orders that were searched, the best that isn't an altermagnet lies 1.7 meV per Pu higher. That compares the best order of each sort on the structure and k-points of the search's rougher runs, and so leaves out what each gains by relaxing. An order that alternates from cell to cell is no altermagnet. For each of the 5 distinct ways to double the cell, the one that is most like this order was also run, with no atom moved from this order's own relaxed structure. The lowest of those, which alternates across the (001) planes, lies 1.9 meV per Pu higher. The energy that is given for the best other order counts the lowest of the doubled cells too.", "The splittings leave out spin–orbit coupling, and are between each band and the same band of the other spin at its k-point. A mean splitting is over a mesh of 251 k-points that is skewed to keep off the planes where symmetry allows no splitting. The largest splitting found in the top 1 eV of the filled states is 0.13 eV, between −0.67 and −0.54 eV from the valence top, at a point near k = (0, 0.25, 0.33). Bands are paired in order of energy, which understates a splitting where they cross. Here k is in the reciprocal axes of the conventional cell.", "Its class and wave type belong to the distorted crystal, and can be others in space group P-3m1, with which the relaxation began.", "The remaining notes are on the crystal's structure and ground state.", "The crystal's relaxation began in space group P-3m1 with 15 atoms in the primitive cell, and didn't keep that symmetry."]}, "run_times": {"this_property": ["r²SCAN+U single point with band energies (15 atoms, 144 k-points, bands at 125 k-points, spin-polarised): 2.5 min on 16 vCPUs (Intel Xeon).", "r²SCAN+U single point, 6 runs (spin-polarised): from 86 s (15 atoms, 128 k-points) to 7.7 min (30 atoms, 64 k-points) on 16 vCPUs (Intel Xeon), summing to 21 min.", "Together these used 6.3 vCPU-hours."]}}